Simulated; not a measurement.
{"formula": "In4SeS3", "space_group": "Pmn2_1", "property": "electric field gradients and quadrupole couplings", "method": {"name": "r²SCAN+rVV10", "program": "dft", "known_error": "In our tests on 74 crystals, 83 quadrupole couplings of various elements lay typically 10% from the measured ones, and within 25% four times in five, though small ones can be far off."}, "notes": ["The gradients are for atoms at rest. Vzz is the tensor's principal value of largest size. A coupling is the size of eQVzz/h, for the isotope's tabulated quadrupole moment Q (Stone, IAEA, INDC(NDS)-0833, 2021). A site's number counts its element's sites in the structure's order.", "Spin–orbit coupling is left out, which can move the gradients at and beside In. In our tests it moved some heavy elements' by next to nothing, and Bi's in Bi₂Se₃ by over half."], "caution": "The crystal's structure or ground state is in some doubt; see the notes after the results.", "structure": {"cell": {"a": 7.869, "b": 9.598, "c": 6.394}, "sites": [["In", "2a", 0, 0.1213, 0], ["In", "2a", 0, 0.8678, 0.4901], ["In", "4b", 0.2256, 0.3443, 0.4647], ["Se", "2a", 0, 0.8606, 0.8985], ["S", "2a", 0, 0.1163, 0.3907], ["S", "4b", 0.2443, 0.2649, 0.8924]], "relaxed_in": "r²SCAN+rVV10", "starting_structure": "a calculated one from the Alexandria database"}, "values": {"sites": {"In1": {"Vzz_1e21_V_per_m2": 4.02, "asymmetry": 0.17, "Vzz_axis": "at 87° to its shortest bond (to S)", "isotope": "115In", "quadrupole_coupling_size_MHz": 75.1, "highest_NQR_line_MHz": 12.5}, "In2": {"Vzz_1e21_V_per_m2": 4.89, "asymmetry": 0.76, "Vzz_axis": "along c (towards a neighbouring Se)", "isotope": "115In", "quadrupole_coupling_size_MHz": 91.2, "highest_NQR_line_MHz": 14.5}, "In3": {"Vzz_1e21_V_per_m2": -7.61, "asymmetry": 0.27, "Vzz_axis": "at 49° to its shortest bond (to S)", "isotope": "115In", "quadrupole_coupling_size_MHz": 142, "highest_NQR_line_MHz": 23.5}, "Se": {"Vzz_1e21_V_per_m2": -19.2, "asymmetry": 0.57}, "S1": {"Vzz_1e21_V_per_m2": -9.71, "asymmetry": 0.55, "isotope": "33S", "quadrupole_coupling_size_MHz": 16.3, "highest_NQR_line_MHz": 8.54}, "S2": {"Vzz_1e21_V_per_m2": -9.73, "asymmetry": 0.44, "isotope": "33S", "quadrupole_coupling_size_MHz": 16.3, "highest_NQR_line_MHz": 8.43}}}, "ground_state": {"method": "r²SCAN+rVV10", "program": "dft", "energy_above_hull_meV_per_atom": 143, "magnetic_order": "none"}, "notes_on_the_results": {"notes": ["By Löwdin's projections, In1's p orbital along the axis of Vzz holds 0.50 electrons, and the two across it 0.52 each on average; In2's p orbital along the axis of Vzz holds 0.50 electrons, and the two across it 0.51 each on average; In3's p orbital along the axis of Vzz holds 0.45 electrons, and the two across it 0.31 each on average. These counts move charge from anions to cations, so they compare only between sites with like neighbours, and to about 0.03 electron. In our tests an imbalance of under 0.2 electron followed the gradient poorly.", "The remaining notes are on the crystal's structure and ground state.", "At its size, the gap in r²SCAN+rVV10 is typically 20 to 40% too narrow, by our tests, and can be under half the real one."]}, "run_times": {"this_property": ["r²SCAN+rVV10 single point with electric field gradients (16 atoms, 80 k-points): 16 s on 16 vCPUs (AMD EPYC).", "r²SCAN+rVV10 single point (16 atoms, 80 k-points): 25 s on 16 vCPUs (AMD EPYC).", "Together these used 11 vCPU-minutes."]}}